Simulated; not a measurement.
{"formula": "Ca5Ge2P6", "space_group": "Pbam", "property": "phonon-limited carrier mobility", "of": {"carriers": "holes"}, "method": {"name": "An attempt at the Boltzmann equation with all phonons and electron–phonon matrix elements in PBEsol at the structure given", "program": "ABINIT 10.8.3"}, "caution": "Some of these results are doubtful; see the notes after them.", "structure": {"cell": {"a": 10.996, "b": 13.564, "c": 3.9}, "sites": [["Ca", "2a", 0, 0, 0], ["Ca", "4g", 0.071, 0.2481, 0], ["Ca", "4g", 0.161, 0.5073, 0], ["Ge", "4h", 0.1786, 0.7174, 0.5], ["P", "4g", 0.1822, 0.8263, 0], ["P", "4h", 0.0123, 0.6135, 0.5], ["P", "4h", 0.1587, 0.1009, 0.5]], "relaxed_in": "r²SCAN", "starting_structure": "a calculated one from the Alexandria database"}, "values": {"drift_mobility_300K_cm2_per_V_s": null}, "ground_state": {"method": "r²SCAN", "program": "our DFT code", "energy_above_hull_meV_per_atom": 49, "magnetic_order": "none"}, "notes_on_the_results": {"notes": ["No value is given, since we calculate the scattering in PBEsol, in which this crystal's valence and conduction bands overlap or lie under 0.1 eV apart, or else meet once spin–orbit coupling is added.", "The remaining notes are on the crystal's structure and ground state.", "In r²SCAN, a gap as narrow as this crystal's is often half the real one, or less."], "on_the_method": {"known_error": "It leaves out defects, dopants, polarons and two-phonon scattering, and our tests, in which ten mobilities came out 0.7 to 3.2 times those measured, had no run that failed a check, as this one did."}}, "run_times": {"this_property": ["ABINIT, PBEsol search for band valleys with its ground state (26 atoms): 30 min on 32 vCPUs (AMD EPYC)."]}}